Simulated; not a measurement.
{"formula": "GaAs", "space_group": "F-43m", "property": "the optical frequencies, with the atoms that move in each", "method": {"name": "lattice dynamics at Γ, starting from the crystal as relaxed in rVV10", "program": "VASP 6.6.1", "run_in": "rVV10", "as_run": ["VASP calculated the vibrations at Γ from displacements in rVV10, for the relaxed crystal."], "in_general": "The harmonic frequencies at the zone centre of the primitive cell are calculated in the ground state's own method and magnetic order, for a metal or an insulator. They leave out the longitudinal shift, anharmonicity and the rest of the zone, so they can't show that a crystal is stable. Against 15 or more crystals' measurements, r²SCAN's and HSE06's highest frequency was typically 2 or 3% off, more if soft. Our DFT code gives the force constants, or VASP the forces on displaced atoms, from which our own scripts take them. The scripts impose the crystal's symmetry and the acoustic sum rule, and find the modes."}, "notes": ["VASP calculated the vibrations at Γ from displacements in rVV10, for the relaxed crystal."], "values": {"lowest_optical_vibration_at_Γ_in_cm⁻¹": 247, "highest_vibration_at_Γ_without_the_longitudinal_shift_in_cm⁻¹": 247}, "structure": {"cell": {"a": 5.783}, "sites": [["Ga", "4a", 0, 0, 0], ["As", "4c", 0.25, 0.25, 0.25]], "relaxed_in": "rVV10", "starting_structure": "a measured one from the Crystallography Open Database"}, "notes_on_the_results": {"notes": ["Optical vibrations at Γ in cm⁻¹: 247 (×3). Its kinetic energy is 52% Ga and 48% As.", "Each element's frequency in cm⁻¹, if one of its atoms moved in every primitive cell, all in step, with the other atoms held, as a root mean square over sites and directions: Ga 178 and As 171. The root mean square of all the frequencies at Γ, with the three acoustic ones as zero, is 174 cm⁻¹."]}, "run_times": {"this_calculation": ["VASP, rVV10 forces in one displaced cell for Γ phonons, 2 runs (2 atoms, 16×16×16 k-mesh): 2.6 to 2.8 min each on 16 vCPUs (AMD EPYC)."]}}